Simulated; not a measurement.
{"formula": "NbO2", "space_group": "I4_1/a", "property": "a dopant's or impurity's charge states, levels and formation energy", "of": {"defect": "interstitial Ni"}, "series": ["Guests between the atoms in NbO2 (I4_1/a)", "Ni between the atoms in different crystals"], "results": {"r²SCAN": {"method": {"name": "r²SCAN supercell at one k-point, searched from several starting structures in PBEsol, corrected for its size, and set against HSE06's band edges", "program": "VASP 6.6.1 for the supercells and the alignment of the band edges, and our DFT code for the host's permittivities, gap in HSE06 and competing phases, with our own scripts for the search, the relaxations and the size correction", "known_error": "As it's run here, against 10 measured levels of interstitials (all in Si or Ge), this method was 0.08 eV off on average, or 7% of the gap (18% at worst), where guessing mid-gap is 27% off. Any that it didn't find in the gap (2) count as at its edge. That passed our mark. The tests of the method as it's run here weren't blind: the calculation, and our rules for which values count, were refined after results on those cases had been seen, though nothing was fitted to them. Formation energies were checked only for 8 interstitial 3d metals in Si, and were 0.43 eV (16%) from measured ones on average, and mostly too low.", "formation_energies": "They are VASP's, and aren't shifted to our DFT code's, since no repeat in that code gave one. Only one of the host's elements is set by our DFT code's formation energy of the host. VASP's PAW files here are lighter, and on 247 binary compounds such files' formation energies differed from our DFT code's by 2% on average, but by up to 0.6 eV an ion in oxides."}, "values": {"stable_charges": null, "transition_levels": null, "formation_energy_with_fermi_level_at_valence_band_top_eV": null, "formation_energy_with_fermi_level_in_mid_gap_eV": null}}, "HSE06": {"method": {"name": "HSE06 supercell at one k-point, with the atoms relaxed from where r²SCAN left them after a search in PBEsol, and also from where the other hybrid did, and corrected for its size", "program": "Our DFT code, after the semilocal runs in VASP 6.6.1, with our own scripts for the search, the relaxations and the size correction", "known_error": "As it's run here, against 9 measured levels of interstitials (all in Si or Ge), this method was 0.13 eV off on average, or 12% of the gap (28% at worst), where guessing mid-gap is 26% off. Any that it didn't find in the gap (2) count as at its edge. That missed our pass mark, since it lacked over a fifth of the levels. It gave no value for 1 more. The tests of the method as it's run here weren't blind: the calculation, and our rules for which values count, were refined after results on those cases had been seen, though nothing was fitted to them."}, "values": {"stable_charges": null, "transition_levels": null}}, "DD-RSH-CAM": {"method": {"name": "DD-RSH-CAM supercell at one k-point, with the atoms relaxed from where r²SCAN left them after a search in PBEsol, and corrected for its size", "program": "Our DFT code, after the semilocal runs in VASP 6.6.1, with our own scripts for the search, the relaxations and the size correction", "known_error": "As it's run here, against 9 measured levels of interstitials (all in Si or Ge), this method was 0.23 eV off on average, or 20% of the gap (54% at worst), and mostly too high, where guessing mid-gap is 26% off. Any that it didn't find in the gap (2) count as at its edge. That missed our pass mark, since it lacked over a fifth of the levels. It gave no value for 1 more. The tests of the method as it's run here weren't blind: the calculation, and our rules for which values count, were refined after results on those cases had been seen, though nothing was fitted to them."}, "values": {"stable_charges": null, "transition_levels": null}}}, "explaining_quantities": {"about": "These are for the first supercell, and the charges that came out stable, except those whose energy is only an estimate. Each functional relaxes from the last one's structure, and stops once it's predicted to gain under 8 meV more (16 in r²SCAN, after its first step), so distances may be a few hundredths of an Å off its own minimum, or still the last one's. One k-point can split bonds that should be equal, by as much as 6% for a soft centre in a narrow gap, and so a splitting of that size doesn't show a real distortion. A guest's move off its site may be false too. Orbitals are Kohn–Sham ones at the supercell's one k-point, which misses the band edges, and count from that functional's own valence-band top with no correction for the cell's charge, so they aren't transition levels. The nearest atoms needn't all be bonded.", "host_band_edges_on_r²SCAN's_structure_with_the_mean_potentials_aligned": {"r²SCAN": {"valence_band_top_eV": 0.0, "conduction_band_bottom_eV": 0.7}, "HSE06": {"valence_band_top_eV": -0.5, "conduction_band_bottom_eV": 1.0}}, "r²SCAN": {"moments_and_shares": "within VASP's atomic spheres", "by_charge": {"+6": {"is_settled": false, "nearest_atoms_Å": {"O": [1.86, 1.93, 2.05, 2.13]}, "largest_move_of_a_host_atom_Å": 0.33, "the_cell's_moment_μB": 0, "highest_filled_orbital": {"eV": 0.19, "percent_on_the_guest": 2}, "lowest_empty_orbital": {"eV": 0.76, "percent_on_the_guest": 3}}, "+3": {"is_settled": false, "nearest_atoms_Å": {"O": [1.85, 2.01, 2.02, 2.12]}, "largest_move_of_a_host_atom_Å": 0.44, "the_cell's_moment_μB": 1, "moment_on_the_guest_μB": 0.01, "highest_filled_orbital": {"eV": 0.21, "percent_on_the_guest": 1}, "lowest_empty_orbital": {"eV": 0.76, "percent_on_the_guest": 1}}, "+2": {"is_settled": false, "nearest_atoms_Å": {"O": [1.84, 2.01, 2.01, 2.13]}, "largest_move_of_a_host_atom_Å": 0.44, "the_cell's_moment_μB": 0, "highest_filled_orbital": {"eV": 0.12, "percent_on_the_guest": 1}, "lowest_empty_orbital": {"eV": 0.77, "percent_on_the_guest": 2}}, "0": {"is_settled": false, "nearest_atoms_Å": {"O": [1.83, 2.0, 2.02, 2.22]}, "largest_move_of_a_host_atom_Å": 0.4, "the_cell's_moment_μB": 0, "highest_filled_orbital": {"eV": 0.03, "percent_on_the_guest": 5}, "lowest_empty_orbital": {"eV": 0.73, "percent_on_the_guest": 1}}}}, "HSE06": {"moments_and_shares": "Hirshfeld's and Voronoi's, in our DFT code", "by_charge": {"+6": {"is_settled": false, "nearest_atoms_Å": {"O": [1.81, 1.84, 2.01, 2.42]}, "the_cell's_moment_μB": 0, "highest_filled_orbital": {"eV": 0.17, "percent_on_the_guest": 0}, "lowest_empty_orbital": {"eV": 1.57, "percent_on_the_guest": 1}}, "+2": {"is_settled": false, "nearest_atoms_Å": {"O": [1.94, 1.94, 2.04, 2.06]}, "the_cell's_moment_μB": 0, "moment_on_the_guest_μB": -0.92, "highest_filled_orbital": {"eV": 0.39, "percent_on_the_guest": 1}, "lowest_empty_orbital": {"eV": 1.63, "percent_on_the_guest": 2}}, "0": {"is_settled": false, "nearest_atoms_Å": {"O": [1.91, 1.93, 2.16, 2.21, 2.26]}, "largest_move_of_a_host_atom_Å": 0.21, "the_cell's_moment_μB": 0, "moment_on_the_guest_μB": -0.92, "highest_filled_orbital": {"eV": 0.75, "percent_on_the_guest": 1}, "lowest_empty_orbital": {"eV": 1.57, "percent_on_the_guest": 1}}}}}, "structure": {"host": {"relaxed_in": "r²SCAN", "relaxed_by": "our DFT code", "origin_choice": 2, "cell": {"a": 13.726, "c": 5.99}, "sites": [["Nb", "16f", 0.114, 0.1244, 0.4736], ["Nb", "16f", 0.1251, 0.3845, 0.2206], ["O", "16f", 0.0127, 0.3742, 0.9898], ["O", "16f", 0.0259, 0.3757, 0.5032], ["O", "16f", 0.1251, 0.0129, 0.2573], ["O", "16f", 0.125, 0.0239, 0.7486]], "starting_structure": "a measured one from the Crystallography Open Database"}, "defect_in_r²SCAN": {"supercell_vectors_Å": [[-6.863, -6.863, -2.995], [-6.863, 6.863, -2.995], [0.0, 0.0, -11.981]], "the_16_nearest_atoms_from_the_guest_by_charge_Å": {"+6, not settled": [["O", 1.81, 0.12, -0.42], ["O", -1.82, -0.39, -0.51], ["O", 0.23, -1.79, 0.97], ["O", -0.52, 1.79, 1.03], ["Nb", -1.82, 1.65, -0.55], ["Nb", 1.68, 1.74, 0.9], ["Nb", 1.59, -1.99, -0.68], ["O", 0.2, -1.82, -2.06], ["Nb", 1.4, 1.62, -1.84], ["O", 1.49, 0.3, 2.42], ["O", -0.57, 1.97, -2.1], ["O", -1.8, -0.33, 2.31], ["Nb", -1.99, -1.93, 1.03], ["Nb", -1.81, -1.76, -2.25], ["Nb", 1.71, -1.65, 2.42], ["O", 2.93, -1.82, 0.96]], "+3, not settled": [["O", -0.07, -1.82, -0.27], ["O", -1.56, 0.58, 1.12], ["O", 0.48, 1.91, -0.46], ["O", 1.88, -0.11, 0.98], ["Nb", -1.59, -1.5, 1.22], ["Nb", 2.0, -1.53, -0.66], ["Nb", -1.15, -1.32, -1.93], ["O", -1.59, 0.63, -2.0], ["Nb", -1.5, 2.25, -0.46], ["O", 2.08, 0.11, -1.94], ["O", -0.11, -1.48, 2.53], ["Nb", 1.95, 1.87, 1.23], ["O", 0.37, 1.9, 2.52], ["O", -2.76, -1.54, -0.46], ["Nb", 1.94, 2.07, -2.12], ["Nb", 1.9, -1.45, 2.69]], "+2, not settled": [["O", -0.08, -1.82, -0.27], ["O", -1.53, 0.6, 1.15], ["O", 0.49, 1.9, -0.45], ["O", 1.88, -0.09, 1.01], ["Nb", -1.59, -1.46, 1.22], ["Nb", -1.15, -1.29, -1.93], ["Nb", 2.01, -1.51, -0.64], ["O", -1.56, 0.66, -2.0], ["Nb", -1.47, 2.31, -0.47], ["O", 2.07, 0.13, -1.94], ["O", -0.11, -1.49, 2.54], ["Nb", 1.96, 1.87, 1.25], ["O", -2.77, -1.5, -0.45], ["O", 0.38, 1.92, 2.54], ["Nb", 1.93, 2.09, -2.12], ["Nb", 1.91, -1.45, 2.72]], "0, not settled": [["O", 0.13, 1.78, 0.43], ["O", 1.54, -0.57, -1.15], ["O", -0.39, -1.93, 0.44], ["O", -1.96, 0.03, -1.03], ["Nb", -1.9, 1.49, 0.62], ["Nb", 1.5, 1.6, -1.3], ["Nb", 1.74, -2.06, 0.33], ["O", 1.7, -0.74, 2.01], ["Nb", 1.5, 1.24, 1.96], ["O", -2.02, -0.1, 1.92], ["O", -0.03, 1.35, -2.59], ["Nb", -2.0, -1.94, -0.9], ["O", 2.83, 1.32, 0.3], ["O", -0.56, -2.11, -2.49], ["Nb", -1.92, -2.22, 1.82], ["O", -1.94, 2.71, -1.13]]}}}, "notes": {"on all the methods": ["Charges from +6 to −2 were calculated, in a supercell of 96 atoms whose images lie 10.2 Å apart. There, at one mean-value k-point, away from Γ, VASP relaxed 124 defect structures with PBEsol, and then, with r²SCAN, the best at each charge that the defect held. A relaxation stops, often at its first step in the second functional, once it is predicted to gain under 4 meV more in the first or 8 meV in the second (16 after its first step), and that gain is counted. One that runs out of steps may have up to 50 meV left. The size correction (after Kumagai and Oba) uses a static permittivity of 22 to 36 by axis.", "Only its likeliest places were calculated, so a lower one may have been missed.", "A guest that takes a host atom's site, and leaves that atom between the others, can count as this defect too, but the search often misses such forms. The values aren't compared with those of the two as separate defects, which may cost less.", "Every value leaves out spin–orbit coupling, which in r²SCAN hardly changes the host's gap.", "The host was relaxed with its symmetry kept. On a coarser k-mesh that both codes took, VASP's gap with the supercell's PAW files differs from our DFT code's in HSE06 by −0.031 eV (−2.1%).", "DD-RSH-CAM's share of exact exchange comes from the electronic permittivity in r²SCAN, and wasn't made self-consistent. Fitted to the screening in the random-phase approximation on r²SCAN's bands, its inverse range is 1.37 Å⁻¹.", "The search can miss a lower structure. In the quickest 59 settled defects of a random sample, twelve further random starting structures at each charge that they held lowered the least energy at some Fermi level by over 0.1 eV in 8, in r²SCAN's first supercell, and by up to 1.3 eV (26% of that gap). This record's search had no such random structures.", "These energies are the first supercell's alone, at one k-point. ", "To scale any error here, 0.1 eV is 6.7% of this crystal's gap in HSE06. The tests and other runs of ours that the methods' notes cite mostly used earlier builds of the programs."], "on r²SCAN": ["The band edges are HSE06's, by our DFT code, 1.5 eV apart, with the top placed by VASP. Aligned by the mean electrostatic potential, HSE06's valence-band top lies 0.50 eV below r²SCAN's, and its conduction-band bottom 0.31 eV above r²SCAN's, whose gap is 0.70 eV with the supercell's settings. Unless it is said below, a deep level stays put while those edges move, so its depth changes by that edge's shift.", "The defect's levels aren't settled, since the perfect crystal itself gains by the distortion that the defect sets off.", "What follows is what came out all the same, and none of it is settled. Started from the distortion around one of the defect's states, the perfect supercell falls by 0.26 eV in PBEsol, and each state's energy may hold a gain of that kind. As the Fermi level rises through the gap, the defect's charge goes from +6 to +3, then +2, then 0. (+6/+3) isn't settled: at a charge of +5, its electron might trap itself in so polar a crystal, and no distortion that would trap it was calculated. Whatever that state's energy, the charges +6 and +4 cross 0.78 eV above the valence-band top and 0.72 eV below the conduction-band bottom. The charge of +3 may not be stable at all, since the state at a charge of +5 may lie lower. (+3/+2) lies 0.83 eV above the valence-band top and 0.67 eV below the conduction-band bottom. (+2/0) isn't settled: at a charge of +1, its electron might trap itself in so polar a crystal, and no distortion that would trap it was calculated. Whatever that state's energy, the charges +2 and 0 cross 0.89 eV above the valence-band top and 0.61 eV below the conduction-band bottom. The charge of 0 may not be stable at all, since the state at a charge of +1 may lie lower.", "At a charge of +2, it has 4 O at 1.84 to 2.13 Å. At a charge of +3, with one unpaired electron and 73% of the atoms' spin on two Nb, it has 4 O at 1.85 to 2.12 Å. At a charge of 0, it has 4 O at 1.83 to 2.22 Å. At a charge of +6, it has 4 O at 1.86 to 2.13 Å.", "Formation energy, not settled: 2.38 eV with the Fermi level in mid-gap (−2.09 eV at the valence-band top and 2.74 eV at the conduction-band bottom), under the conditions of growth that favour the defect most, with a chemical potential, counted from the element at 0 K, of 0.00 eV for Ni, in equilibrium with elemental Ni. Where the energy is below zero, the defect would form until it had moved the Fermi level.", "At a charge of +2 the defect can capture a hole from the valence-band top, which frees 0.83 eV. Its luminescence isn't settled, since with the atoms held the charge of +3 didn't stay on the defect, so these numbers are only for information. The atoms then move, by 2.1 amu^½ Å in mass-weighted distance, and give 0.46 eV to phonons, so the emission peaks at 0.37 eV. Of that relaxation, 0.16 eV is the correction for the cell's size, mostly for the ions' polarisation beyond it. The motion and its forces are only those within the cell. By the forces that set off that motion, the phonons' mean energy is 26 meV, and so the Huang–Rhys factor is 18. That makes the band 0.26 eV wide at half its height in the cold, and 0.38 eV at 300 K. The two states' parabolas cross 0.08 eV up, which is the classical barrier to capture without light. Any error in HSE06's gap passes into these energies.", "Where Ni has a partly filled d or f shell, its levels are less sure, since r²SCAN misplaces such a shell. At a charge of +6 the correction for the cell's size is 1.7 eV. It takes the charge as a point, and hasn't been tested here at so high a charge, so what rests on that state is less sure than usual. The search stops at a charge of +6, though the defect may have more electrons to lose. So a level may be missing, and the formation energy too high where the Fermi level is low.", "These further numbers aren't settled. A state at a charge of +1 isn't counted, since a carrier might trap itself more deeply. If it is counted, then by r²SCAN's own states, at +6, +4, +3, +2, +1, 0, −1 and −2, (+6/+3) lies 0.74 eV above the valence-band top, and the metastable (+2/+1) lies 0.44 eV below the conduction-band bottom. With a calculated band mass of 8.6 free-electron masses, a hydrogen-like model would bind the electron at a charge of +5 by roughly 4.6 eV, though it doesn't hold for so tight an orbit.", "The chemical potentials rest on energies at 0 K in r²SCAN, by our DFT code, of the elements, the host and any competing phases, each relaxed within its symmetry and searched for lower magnetic states in small cells. Those phases were picked from lists of known and predicted crystals by earlier calculations and learned potentials' estimates, so one may have been missed. Unmeasured cells that seem to be only the host with a little of the guest weren't counted.", "Only the nearest neighbours are listed, so longer bonds may be left out."], "on HSE06": ["The defect's levels aren't settled, since the perfect crystal itself gains by the distortion that the defect sets off. What follows is what came out all the same, and none of it is settled. Started from the distortion around one of the defect's states, the perfect supercell falls by 0.26 eV in PBEsol, and each state's energy may hold a gain of that kind.", "Our DFT code then relaxed the perfect cell and twelve of the defect's structures in HSE06, on the same lattice. The perfect cell's atoms moved by up to 0.04 Å, which gained 0.30 eV, and the defect's structures were given the same moves beforehand. The valence-band top and the gap of 1.50 eV are HSE06's by our DFT code for the crystal's own cell, whose atoms were relaxed likewise, but on a k-mesh and with its symmetry kept. That hardly changed the gap.", "At each structure's end our DFT code searched for a lower electronic state, with the net spin free. The atoms were held in that search, so it can miss a state that is lower only once they have moved. At a charge of +4 the state that counts is that search's, with opposed moments and no net spin, and lies 0.38 eV below the state with no net spin from which the search began, which is part of its gain on relaxing. At a charge of +2 the state that counts is that search's, with opposed moments and no net spin, and lies 0.61 eV below the state with no net spin from which the search began, which is part of its gain on relaxing.", "At a charge of +6 the defect was also relaxed from the structure and spin that it has in DD-RSH-CAM, which gave no clearly lower state that it holds tightly. At a charge of +2 the defect was also relaxed from the structure and spin that it has in DD-RSH-CAM, which gave no clearly lower state that it holds tightly. At a charge of 0 the defect was also relaxed from the structure and spin that it has in DD-RSH-CAM, which gave the state that counts, whose gain on relaxing is from there. At a charge of −2 the defect was also relaxed from the structure and spin that it has in DD-RSH-CAM, which gave no clearly lower state that it holds tightly.", "As the Fermi level rises through the gap, the defect's charge goes from +6 to +2, then 0. (+6/+2) isn't settled: at a charge of +5, its electron might trap itself in so polar a crystal, and no distortion that would trap it was calculated. Whatever that state's energy, the charges +6 and +4 cross 0.89 eV above the valence-band top and 0.61 eV below the conduction-band bottom. The charge of +2 may not be stable at all, since the state at a charge of +5 may lie lower. (+2/0) isn't settled: at a charge of +1, its electron might trap itself in so polar a crystal, and no distortion that would trap it was calculated. Whatever that state's energy, the charges +2 and 0 cross 0.79 eV above the valence-band top and 0.71 eV below the conduction-band bottom. The charge of 0 may not be stable at all, since the state at a charge of +1 may lie lower.", "Counting from the valence-band top, the study from r²SCAN's energies, in the same gap, has (+6/+3) unsettled at 0.74 eV; (+3/+2) at 0.83 eV; (+2/0) unsettled at 0.89 eV.", "At a charge of +2, it has 4 O at 1.94 to 2.06 Å. At a charge of 0, it has 5 O at 1.91 to 2.26 Å. At a charge of +6, it has 3 O at 1.81 to 2.01 Å.", "At a charge of +4 it can rearrange, but the best such structure that was found misses being stable by 0.24 eV where it comes nearest: it has 4 O at 1.91 to 2.22 Å.", "The defect's own relaxation in HSE06 gained 0.93 eV at +6, 1.24 eV at +4, 1.18 eV at +3, 1.61 eV at +2, 0.03 eV at 0, 0.54 eV at −1 and 0.37 eV at −2.", "Where Ni has a partly filled d or f shell, its levels are less sure, since its starting structures and spins come from semilocal functionals, and a hybrid too can misplace such a shell. At a charge of +6 the correction for the cell's size is 0.8 eV. It takes the charge as a point, and hasn't been tested here at so high a charge, so what rests on that state is less sure than usual. The search stops at a charge of +6, though the defect may have more electrons to lose. So a level may be missing where the Fermi level is low.", "These further numbers aren't settled. A state at a charge of +1 isn't counted, since a carrier is held only weakly or loosely, and a distortion that wasn't calculated might trap it. If it is counted, then by HSE06's own states, at +6, +4, +3, +2, +1, 0, −1 and −2, (+6/+2) lies 0.73 eV below the conduction-band bottom, the metastable (+2/+1) lies 0.56 eV below the conduction-band bottom and the uncounted state at a charge of +1 misses being stable by 0.15 eV.", "Only the nearest neighbours are listed, so longer bonds may be left out."], "on DD-RSH-CAM": ["The defect's levels aren't settled, since the perfect crystal itself gains by the distortion that the defect sets off. What follows is what came out all the same, and none of it is settled. Started from the distortion around one of the defect's states, the perfect supercell falls by 0.26 eV in PBEsol, and each state's energy may hold a gain of that kind.", "Our DFT code then relaxed the perfect cell and eight of the defect's structures in DD-RSH-CAM, on the same lattice. The perfect cell's atoms moved by up to 0.04 Å, which gained 0.40 eV, and the defect's structures were given the same moves beforehand. The valence-band top and the gap of 1.53 eV are DD-RSH-CAM's by our DFT code for the crystal's own cell, whose atoms were relaxed likewise, but on a k-mesh and with its symmetry kept. That narrowed the gap by 0.02 eV. DD-RSH-CAM's share of exact exchange falls from 100% at short range to 10% at long range, which is the inverse of the crystal's electronic permittivity, and is half way between at 0.3 Å. Where a band edge is made of d levels whose shell isn't full, DD-RSH-CAM's gap can be far too wide: by 1 to 3 eV in the monoxides from MnO to NiO (Liu et al., 2020, J. Phys.: Condens. Matter 32, 015502). In our tests it is 0.7 eV too wide in TiO₂, whose shell is empty, and in LiCoO₂, whose cobalt has no moment, it is 6.5 eV where HSE06 gives 4.2.", "At each structure's end our DFT code searched for a lower electronic state, with the net spin free. The atoms were held in that search, so it can miss a state that is lower only once they have moved. At a charge of +6 the state that counts is that search's, with two unpaired electrons, and lies 1.56 eV below the state with no net spin from which the search began, which is part of its gain on relaxing. At a charge of +4 it found a state 0.98 eV lower, with a net moment of 0.0 μB, which isn't counted, since a carrier is in a band or a wide orbital there, which gains too much by exchange with itself in so small a cell. At a charge of +2 the state that counts is that search's, with opposed moments and no net spin, and lies 2.70 eV below the state with no net spin from which the search began, which is part of its gain on relaxing. At a charge of 0 the state that counts is that search's, with opposed moments and no net spin, and lies 1.45 eV below the state with no net spin from which the search began, which is part of its gain on relaxing. At a charge of −2 the state that counts is that search's, with two unpaired electrons, and lies 1.50 eV below the state with no net spin from which the search began, which is part of its gain on relaxing.", "Its levels in DD-RSH-CAM aren't settled, since not every run finished soundly.", "Counting from the valence-band top, the study from r²SCAN's energies, in HSE06's gap of 1.5 eV, has (+6/+3) unsettled at 0.74 eV; (+3/+2) at 0.83 eV; (+2/0) unsettled at 0.89 eV. That puts (+3/+2) 0.67 eV below HSE06's conduction-band bottom.", "These further numbers aren't settled. A state at a charge of +1 isn't counted, since a carrier is held only weakly or loosely, and a distortion that wasn't calculated might trap it. If it is counted, then by DD-RSH-CAM's own states, at +6, +4, +3, +2, +1, 0 and −2, (+6/+1) lies 0.73 eV above the valence-band top. The energy of so spread an electron depends on the cell. At its one k-point, the perfect crystal's lowest empty level lies 0.07 eV above the conduction-band bottom, and the electron gains up to 0.18 eV by exchange with itself."]}, "run_times": ["HSE06 single point, with a search for lower states, in our DFT code (96 atoms): 1,178 s on 8 vCPUs (AMD EPYC).", "HSE06 relaxation, with a search for lower states, in our DFT code, 14 runs (96 to 97 atoms): 885 to 18,781 s each on 8 vCPUs (AMD EPYC, Intel Xeon).", "HSE06 band edges of the host in our DFT code (48 atoms): 78 s on 16 vCPUs (AMD EPYC).", "HSE06 relaxation of the host's own cell in our DFT code (48 atoms): 531 s on 8 vCPUs (AMD EPYC).", "HSE06 band edges of the host in our DFT code (48 atoms): 174 s on 8 vCPUs (AMD EPYC).", "DD-RSH-CAM single point, with a search for lower states, in our DFT code (96 atoms): 2,214 s on 8 vCPUs (Intel Xeon).", "DD-RSH-CAM relaxation, with a search for lower states, in our DFT code, 9 runs (96 to 97 atoms): 1,795 to 31,642 s each on 8 vCPUs (AMD EPYC, Intel Xeon).", "DD-RSH-CAM band edges of the host in our DFT code (48 atoms): 197 s on 16 vCPUs (AMD EPYC).", "DD-RSH-CAM relaxation of the host's own cell in our DFT code (48 atoms): 778 s on 8 vCPUs (AMD EPYC).", "DD-RSH-CAM band edges of the host in our DFT code (48 atoms): 281 s on 8 vCPUs (AMD EPYC).", "DD-RSH-CAM relaxation, with a search for lower states, in our DFT code, which ended unfinished: 21,604 s on 8 vCPUs (Intel Xeon)."]}